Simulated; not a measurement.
{"formula": "CdZnS2", "space_group": "Pmc2_1", "property": "relaxed structure and formation energy", "method": {"name": "r²SCAN", "program": "dft", "known_error": "On compounds other than oxides and halides in our tests, it missed measured formation enthalpies by 0.06 eV per atom and volumes by 1.6% on average. Its competing phases and elements may have used any of our builds. Put on one zero, their energies agreed within 0.13 meV per atom in nine of ten, but about one magnetic run in fifty ended in another state."}, "notes": ["A learned potential took the relaxation's first steps, and DFT finished it. No distortion of lower symmetry was looked for, except any that an order of spins or orbitals brings, so the crystal may be unstable against one.", "The hull is built from a list of measured and predicted phases of these elements, in the same method. Most of those were relaxed by a learned potential and then loosely by DFT, which in a few left the potential's cell as it was.", "A label such as S1 counts that element's sites, in the structure's order.", "The formation energy is relative to hcp Cd, hcp Zn and orthorhombic S₈.", "The gap in r²SCAN is typically 20 to 30% too narrow, by our tests."], "structure": {"cell": {"a": 3.951, "b": 6.937, "c": 6.516}, "sites": [["Cd", "2a", 0, 0.1718, 0], ["Zn", "2b", 0.5, 0.338, 0.4961], ["S", "2a", 0, 0.1803, 0.3903], ["S", "2b", 0.5, 0.3533, 0.8548]], "relaxed_in": "r²SCAN", "before_relaxation": {"source": "a calculated one from the Alexandria database", "space_group": "Pmc2_1", "cell": {"a": 3.992, "b": 6.997, "c": 6.576}, "sites": [["Cd", "2a", 0, 0.1712, 0], ["Zn", "2b", 0.5, 0.3383, 0.4963], ["S", "2a", 0, 0.1808, 0.3901], ["S", "2b", 0.5, 0.3524, 0.8556]]}}, "values": {"formation_energy_eV_per_atom": -0.883, "energy_above_hull_meV_per_atom": 13, "cohesive_energy_eV_per_atom": 3.0, "band_gap_eV": 2.01, "gap_is_direct": true, "least_direct_gap_eV": 2.01, "density_g_per_cm3": 4.5, "volume_Å3_per_atom": 22.32, "magnetic_order": "none", "dimensions_of_bonding": 3, "is_polar": true, "nearest_neighbours_Å": {"Zn–S": 2.33, "Cd–S": 2.53}, "neighbours": {"Cd": "4 S (2 at 2.53 and 2 at 2.54 Å) [CdS₄ tetrahedron, angles 103 to 112°]", "Zn": "4 S (1 at 2.33, 1 at 2.34 and 2 at 2.36 Å) [ZnS₄ tetrahedron]", "S1": "2 Zn at 2.36 Å and 2 Cd at 2.54 Å", "S2": "2 Zn at 2.33 and 2.34 Å and 2 Cd at 2.53 Å"}, "shortest_distances_of_other_pairs_Å": {"Cd–Zn": 3.93, "Cd–Cd": 3.95, "Zn–Zn": 3.95}, "lowest_mixture_of_other_formulas": [{"formula": "CdS", "space_group": "P6_3mc", "share_of_atoms": 0.5, "formation_energy_eV_per_atom": -0.81, "structure_is_from": "the Materials Project"}, {"formula": "ZnS", "space_group": "F-43m", "share_of_atoms": 0.5, "formation_energy_eV_per_atom": -0.982, "structure_is_from": "the Materials Project"}], "energy_above_that_mixture_meV_per_atom": 13}, "notes_on_the_results": {"notes": ["Through its 4 S, Cd shares corners with 4 Cd (Cd–S–Cd 103 to 105°) and 8 Zn. Through its 4 S, Zn shares corners with 8 Cd and 4 Zn (Zn–S–Zn 114 to 116°).", "Another structure of this formula, one built by analogy in space group I-42d, lies 5 meV per atom below the crystal, which counts as a tie, and has nearly the same volume.", "No moments survive from a start with parallel spins.", "The band gap is direct, at Γ."]}, "run_times": {"relaxation_and_ground_state": ["The learned potential PET-MAD, first guess at the structure, which DFT may not use (8 atoms): 9 s on 4 vCPUs (AMD EPYC).", "r²SCAN single point, 2 runs (8 atoms): 12 s (54 k-points, spin-polarised) and 19 s (224 k-points) on 4 vCPUs.", "r²SCAN relaxation (8 atoms, 54 k-points, 4 steps): 12 s on 4 vCPUs (AMD EPYC).", "r²SCAN single point with band energies, 2 runs (8 atoms, 54 k-points): 8 s (bands at 4 k-points) and 18 s (bands at 93 k-points) on 4 vCPUs (AMD EPYC).", "Together these used 5.2 vCPU-minutes."]}}